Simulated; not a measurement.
{"film": "amorphous In–Ga–Zn oxide (In:Ga:Zn = 3:1:2)", "defect": "an oxygen vacancy", "method": "Plane-wave PAW DFT in VASP 6.6.1, with the potentials In_d, Ga_d_GW, Zn, O and H, at 450 eV, in a periodic amorphous cell of about 72 metal atoms, made self-consistent at the one k-point (¼, ¼, ¼). Each run begins with a rough one in PBEsol, which in a charged cell gives a BRMIX warning, as it starts from neutral atoms. Every run is a single point at a structure that r²SCAN relaxed in our DFT code, in a cell that a learned potential had quenched. A defect's structure is a minimum from a search about one site. It needn't be the lowest there, nor its charge the stable one. The cell has one defect for about 100 O, and a uniform background cancels any charge. Its O are matched to the perfect film's by the least movement, which also names any vacant site, and a distance from the defect is from the nearest of that site and its H. r²SCAN and LAK are meta-GGAs, and HSE06 is a screened hybrid. A shift is a core electron's binding energy, as XPS sees it, less its element's mean in the perfect cell. An initial-state shift has no hole, and is that of the depth of r²SCAN's 1s level, for the metals too. A shift with the hole comes from the cost in total energy of taking an electron from one atom's O 1s, In 3d, Ga 2p or Zn 2p shell and out of the cell, while the valence electrons relax, without spin, and the atoms and the other core electrons are held. That cost less the 1s level's depth is set against its mean over eight O, or two atoms of that metal, drawn at random from the perfect cell, and the difference is added to the initial-state shift. A defect's cell is aligned with the perfect one on the levels of the half of the atoms that lie furthest from the defect. The atoms described are any hydroxyl's O, the nearest metal to any H on metal and, where electrons are trapped, the nearby metal or pair of metals whose spheres gain most s electrons in r²SCAN. Beside an H, those must also match the metals that hold the electrons in our DFT code. If that leaves no O or no metal, the most changed one is added, which is that within 4 Å whose 1s level the defect moves most, up or down. In, Ga and Zn count as bonded to O within 2.65, 2.35 and 2.5 Å, and to H within 2.45, 2.2 and 2.25, and H to O within 1.3.", "film's_making": "The film is modelled by 7 cubic, periodic and stoichiometric cells of 168 atoms, with no surface and no hydrogen of their own. A learned potential cooled each from a melt, at 10 K/ps from 1,900 to 700 K, at no pressure. 1 more of this film's cells was dropped for beginning to crystallise. r²SCAN relaxed the cells to zero pressure, though a cube keeps a shear stress of about 1 GPa, and aged them: it put a vacancy (neutral, and +2) or a proton at each O, or a hydride beside each metal atom, relaxed, undid that and relaxed again, and kept any form that was over 0.04 eV lower with no O–O or metal–metal bond. A wider search can still find lower ones. A sputtered or ALD film isn't made so, and its structure may differ.", "known_errors": "An initial-state shift can have the wrong sign beside a defect: in our first 450 or so defects, r²SCAN's hole added 0.4 to 1.0 eV at a hydroxyl, and took 0.3 to 1.0 eV from a metal with trapped electrons, 0.2 ± 0.1 from a hydride's metal and 0.1 ± 0.2 from an O beside a vacancy. Beside a charged defect that was alone, with no free carriers, the shifts would be roughly 0.2 eV higher for each positive charge and lower for each negative one, which can be 100% of them, and that isn't added. The few drawn atoms leave the zero of the shifts with a hole unsure by about 0.04 eV, or 8% of a shift of 0.5 eV. In five defects' cells, a cutoff of 600 eV or four k-points moved r²SCAN's shifts by at most 0.01 eV, or 2% of their mean size. Between gases, such shifts were within about 5% of those of PySCF with all electrons, though each metal had only two or three gases. No larger cell was tried, and no second code has repeated a film.", "lab_check": "Against hydroxyls' measured O 1s shifts in eight crystalline hydroxides and oxyhydroxides, r²SCAN's were 14% (0.16 eV) off on average, mostly too small, which passes our bar of 25%. LAK's and HSE06's were 12% off. In amorphous InGaZnO₄, ZnGa₂O₄ and ZnAl₂O₄, seven separations of O 1s from a metal's line, less the same in that metal's own oxide, were 92% (0.23 eV) off in r²SCAN, which misses that bar, though the sources themselves scatter by 0.1 to 0.3 eV. The shifts of metal–metal bonds in GaSe and InSe had the right sign and were 33% too small, but are too few for a test. No shift at a vacancy or a hydride was checked.", "series": "XPS shifts: oxygen vacancies in amorphous In–Ga–Zn oxide (In:Ga:Zn = 3:1:2)", "cell": {"name": "cell 6, site 90", "atoms_with_no_defect": "In36 Ga12 Zn24 O96", "side_Å": 12.86, "film's_density_g/cm³": 6.19}, "charge": "0", "metals_about_the_vacant_site_in_the_perfect_film": "In3", "atoms_within_4_Å_of_the_defect_or_described_below,_by_their_numbers_in_this_cell,_xyz_in_Å": "the vacant site: 0.00 0.00 0.00; In 26: 0.21 1.77 0.54; In 9: 1.52 -1.13 -0.32; In 2: -1.69 0.41 -1.45; O 132: -2.07 -1.47 -0.56; O 126: 1.15 2.37 -1.28; O 150: -1.82 2.26 -0.62; O 149: 3.21 0.19 -0.21; O 117: -0.52 0.63 -3.21; O 111: 2.14 -0.76 -2.43; O 159: 0.83 -3.03 -1.22; Zn 65: 1.63 1.18 -2.86; Zn 63: -1.12 -3.05 -1.28; O 130: 2.00 2.35 1.75; O 78: 2.48 -2.40 1.05; O 161: -1.26 0.87 3.46; Zn 57: 3.05 2.34 -0.40; O 102: 2.78 -0.05 2.75; Ga 40: -3.47 -1.71 0.62; O 136: -0.34 3.56 1.64; O 140: -3.51 -0.33 1.88", "atoms": [{"line": "O 1s of atom 117", "is": "the most changed O within 4 Å", "neighbours_(and_how_many_O_each_metal_has)": "Ga at 1.92 Å (5 O), Zn at 2.07 Å (4 O), In at 2.12 Å (4 O), Zn at 2.25 Å (5 O)", "from_the_defect_Å": 3.31, "in_the_perfect_film": "Ga at 1.92 Å (5 O), Zn at 2.07 Å (4 O), In at 2.14 Å (5 O), Zn at 2.22 Å (5 O)", "moved_from_there_Å": 0.01, "initial-state_shift_in_r²SCAN_eV": 0.54, "of_which_the_change_from_the_perfect_film_eV": 0.14, "shift_with_the_hole_eV": {"r²SCAN": 0.41, "LAK": 0.4, "HSE06": 0.41}}, {"line": "In 3d of atom 26", "is": "a metal with a share of the trapped electrons", "neighbours": "O at 2.13, 2.17, 2.23 and 2.39 Å; nearest metal Zn at 3.05 Å", "from_the_defect_Å": 1.87, "in_the_perfect_film": "O at 2.09, 2.10, 2.12, 2.19 and 2.26 Å; nearest metal Zn at 3.06 Å", "moved_from_there_Å": 0.24, "s_electrons_gained_in_r²SCAN": 0.09, "initial-state_shift_in_r²SCAN_eV": 0.54, "of_which_the_change_from_the_perfect_film_eV": 0.4, "shift_with_the_hole_eV": {"r²SCAN": -0.2, "LAK": -0.17, "HSE06": -0.22}}, {"line": "In 3d of atom 9", "is": "a metal with a share of the trapped electrons", "neighbours": "O at 2.10, 2.14, 2.21 and 2.22 Å; nearest metal Zn at 3.10 Å", "from_the_defect_Å": 1.92, "in_the_perfect_film": "O at 2.08, 2.10, 2.12, 2.18 and 2.19 Å; nearest metal Zn at 3.04 Å", "moved_from_there_Å": 0.18, "s_electrons_gained_in_r²SCAN": 0.07, "initial-state_shift_in_r²SCAN_eV": 0.37, "of_which_the_change_from_the_perfect_film_eV": 0.52, "shift_with_the_hole_eV": {"r²SCAN": -0.33, "LAK": -0.35, "HSE06": -0.34}}], "other_atoms_within_4_Å": {"columns": "the atom (and its neighbours), its distance from the defect in Å, its initial-state shift in r²SCAN, and the change in that from the perfect film, in eV", "rows": ["In 2 (4 O, was 5 O) 2.27 0.61 0.44", "O 132 (InGaZn, was InGaZn2) 2.60 0.74 0.08", "O 126 (In2Zn2) 2.93 -0.19 0.01", "O 150 (In3Zn) 2.97 0.15 0.10", "O 149 (In2GaZn) 3.22 -0.17 0.01", "O 111 (In2Zn2) 3.32 -0.07 0.00", "O 159 (In2Zn2) 3.37 0.28 -0.07", "Zn 65 (5 O) 3.49 0.06 -0.02", "Zn 63 (4 O) 3.50 0.23 -0.06", "O 130 (In2Zn2) 3.54 -0.17 -0.08", "O 78 (InGaZn) 3.61 -0.38 -0.09", "O 161 (InGaZn) 3.78 0.23 0.03", "Zn 57 (6 O) 3.86 0.05 -0.02", "O 102 (GaZn3) 3.91 -0.30 -0.03", "Ga 40 (4 O) 3.92 0.42 0.01", "O 136 (In2GaZn) 3.94 0.12 -0.07", "O 140 (InGa2) 4.00 0.70 -0.04"]}, "initial-state_shifts_in_r²SCAN_of_the_cell's_95_O": {"mean_change_from_the_perfect_film_of_the_13_within_4_Å_eV": 0.0, "greatest_eV": {"here": 1.0, "at_the_same_sites_in_the_perfect_film": 1.0}, "number_over_+0.8_eV": {"here": 2, "at_the_same_sites_in_the_perfect_film": 3}}, "mean_seconds_for_one_hole_on_16_vCPUs,_with_the_last_two_starting_from_r²SCAN's_orbitals": {"the start in PBEsol": 218, "r²SCAN": 413, "LAK": 543, "HSE06": 2957}, "run_times": ["r²SCAN ground state, with core levels and field gradients, in VASP, 2 runs (167 to 168 atoms): 664 to 914 s each on 16 vCPUs (AMD EPYC, Intel Xeon).", "single points with a core hole in r²SCAN, then LAK, then HSE06, in VASP, 3 runs (167 atoms): 2,871 to 5,165 s each on 16 vCPUs (AMD EPYC).", "LAK ground state, with core levels and field gradients, in VASP (167 atoms): 639 s on 16 vCPUs (Intel Xeon).", "HSE06 ground state, with core levels and field gradients, in VASP (167 atoms): 3,098 s on 16 vCPUs (Intel Xeon)."]}